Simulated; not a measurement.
{"material": "amorphous Zr₆₂Ti₂₇Y₁₁ oxide", "family": "amorphous high-κ oxides", "design": {"base": "Zr", "second": "Y", "second_percent": 11, "third": "Ti", "third_percent": 27, "fourth": null, "fourth_percent": 0, "nitrogen": 0}, "nominal_atomic_percent": {"O": 66.04, "Ti": 9.17, "Y": 3.74, "Zr": 21.05}, "method": "One cell of this glass, which learned potentials quenched from the melt and DFT then relaxed. One cell's values scatter about the glass's. Springs kept the hot anions from pairing. So fast a quench leaves more disorder than a real glass has, and the composition may really crystallise or unmix. VASP then calculated the cells in r²SCAN+rVV10 at one k-point, without spin. A cell counts as relaxed if no force is over 0.15 eV/Å. A learned potential proposes how the ions follow a strain or a field, and directions in which it slides are pinned. That can leave one cell's modulus a fifth too high. The moduli are Voigt's averages, an upper bound. Neighbours are counted within 1.32 times the cation's usual distance to its three nearest anions, and their means are over the cations. The mean bond length averages each kind of bond's median. The formation energy is from the elements' crystals and molecules, whose runs had their own cutoff and k-meshes, with no correction. The electrons' responses are plain r²SCAN's. The spectrum is of independent electrons on a finer mesh, with the empty bands raised by HSE06's shift. Tauc's line is fitted where α is 30,000 to 200,000 per cm, and no gap is given where it ends well below the cells' lowest transitions. The index is at 633 nm, from ε∞ in a finite field, with that spectrum's dispersion.", "check_against_measurements": {"summary": "Against measurements on dense films and bulk glasses of oxides and oxynitrides, this method's mean error, and its root-mean-square error in a change, were: density 1% low and 5% (45 cases); Young's modulus 18% low and 21% (29 cases); index 1% high and 3% (34 cases); dielectric constant κ 3% low and 37% (76 cases); Tauc gap 13% low and 23% (31 cases, and 1 with no value). Over amorphous materials of all sorts, they were 1% high and 2% for 50 bond lengths, and 1% high and 13% for 53 coordination numbers. No formation energy or thermal conductivity was compared.", "properties": {"density": {"bar": "met", "least_change_taken_as_resolved": "12%"}, "Young's modulus": {"bar": "missed, with an error in a change of 21% (23% among films), against a bar of 11% and 64% for predicting no change", "least_change_taken_as_resolved": "26%"}, "refractive index": {"bar": "missed, with an error in a change of 4.1% among films, against a bar of 3.5% and 19% for predicting no change", "least_change_taken_as_resolved": "7%"}, "dielectric constant κ": {"bar": "missed, with an error in a change of 37% (45% among films), against a bar of 15% and 90% for predicting no change", "least_change_taken_as_resolved": "57%"}, "Tauc gap": {"bar": "missed, with an error in a change of 23%, against a bar of 9% and 39% for predicting no change", "least_change_taken_as_resolved": "26%"}, "mean bond length": {"bar": "missed, with an error in a change of 2.7% among films, against a bar of 2% and 22% for predicting no change", "least_change_taken_as_resolved": "4%"}, "mean coordination number": {"bar": "missed, with an error in a change of 13% (15% among films), against a bar of 10% and 69% for predicting no change", "least_change_taken_as_resolved": "17%"}}}, "known_limit": "In the comparison with measurements, five of nine films with much La or Zr had a calculated κ of 1.6 to 1.8 times the measured one, though two of LaLuO₃ had a third too little. So a rise in κ that comes from adding either may not be real.", "atoms_in_the_cell": {"O": 66, "Ti": 9, "Y": 4, "Zr": 21}, "density_g_per_cm3": 5.067, "youngs_modulus_gpa": 132.544, "mean_coordination": 6.412, "mean_bond_length_angstrom": 2.123, "formation_energy_ev_per_atom": -3.585, "static_dielectric_constant": 22.64, "refractive_index": 2.214, "tauc_gap_ev": 4.304, "bulk_modulus_gpa": 108.458, "shear_modulus_gpa": 51.123, "electronic_dielectric_constant": 4.703, "hse06_gap_between_levels_at_gamma_ev": 3.892, "failures": [], "structure_from_the_learned_potential": {"cubic_cell_side_angstrom": 10.73, "positions_angstrom": {"O": [[8.041, 3.002, 8.787], [2.601, 2.45, 1.689], [1.898, 6.241, 1.408], [7.799, 3.803, 2.955], [5.31, 1.644, 8.708], [9.094, 5.583, 9.536], [0.904, 0.237, 0.895], [0.98, 8.565, 2.414], [1.993, 10.068, 4.759], [2.798, 4.01, 10.243], [10.32, 3.131, 2.936], [1.384, 7.064, 5.345], [5.195, 5.147, 10.037], [4.542, 6.899, 2.186], [5.44, 4.3, 7.544], [10.66, 3.77, 8.414], [9.298, 7.846, 1.5], [9.053, 6.044, 3.806], [3.575, 5.623, 5.207], [5.761, 1.406, 0.798], [0.857, 5.087, 3.952], [3.833, 8.936, 3.445], [0.897, 0.965, 3.356], [3.82, 0.849, 3.477], [2.554, 3.091, 4.578], [3.418, 0.957, 6.22], [5.748, 7.281, 4.893], [10.113, 7.947, 7.155], [0.386, 2.935, 0.498], [3.133, 4.713, 2.638], [6.951, 7.068, 1.465], [7.385, 4.586, 5.302], [6.546, 10.209, 9.84], [8.704, 2.446, 5.372], [3.848, 10.5, 1.191], [0.39, 3.119, 5.83], [5.159, 3.581, 4.947], [9.091, 10.633, 2.638], [10.165, 8.856, 4.798], [6.014, 10.119, 4.324], [10.289, 5.412, 1.201], [2.081, 5.955, 7.652], [7.746, 8.836, 6.469], [1.6, 8.885, 8.228], [8.483, 1.978, 0.639], [9.978, 5.5, 6.235], [0.367, 7.836, 10.163], [6.146, 1.951, 3.132], [2.995, 3.56, 7.226], [7.275, 6.478, 6.987], [0.404, 0.633, 6.755], [2.632, 1.005, 9.636], [6.403, 9.629, 1.705], [6.278, 1.57, 5.885], [7.65, 4.386, 0.482], [9.019, 9.94, 10.241], [8.18, 0.599, 7.428], [4.206, 9.196, 9.169], [4.834, 6.852, 7.612], [3.259, 8.572, 6.444], [5.579, 9.828, 6.95], [7.964, 8.291, 3.774], [6.994, 7.631, 9.293], [3.224, 6.727, 9.797], [5.262, 3.955, 1.682], [10.011, 1.358, 9.205]], "Ti": [[6.827, 2.996, 1.498], [6.37, 8.015, 7.618], [6.996, 2.894, 4.679], [7.012, 10.503, 6.113], [0.375, 7.282, 1.058], [5.367, 0.333, 2.322], [2.103, 2.373, 10.702], [9.503, 8.969, 3.113], [3.228, 7.977, 8.362]], "Y": [[0.418, 10.185, 9.562], [7.024, 5.186, 8.959], [2.679, 6.927, 3.551], [10.717, 6.253, 8.33]], "Zr": [[2.215, 10.338, 2.535], [8.909, 7.289, 5.636], [7.555, 8.735, 0.185], [9.623, 4.226, 4.639], [4.09, 9.95, 5.284], [4.698, 2.372, 6.977], [5.935, 8.121, 3.117], [10.189, 1.381, 1.866], [4.076, 2.994, 3.251], [3.676, 5.003, 8.591], [3.985, 5.585, 0.854], [7.926, 0.923, 9.442], [1.153, 4.282, 2.157], [1.084, 8.784, 6.176], [4.577, 0.246, 9.998], [1.596, 1.422, 5.257], [9.516, 3.653, 10.076], [1.839, 4.851, 5.854], [5.559, 5.533, 5.807], [8.377, 5.757, 1.919], [9.86, 2.152, 7.26]]}}, "structure_relaxed_by_dft": {"cubic_cell_side_angstrom": 10.719, "positions_angstrom": {"O": [[8.058, 3.003, 8.744], [2.617, 2.412, 1.668], [1.896, 6.224, 1.396], [7.789, 3.818, 2.948], [5.302, 1.645, 8.702], [9.084, 5.59, 9.535], [0.89, 0.222, 0.895], [1.001, 8.545, 2.409], [2.0, 10.061, 4.745], [2.795, 3.998, 10.236], [10.296, 3.126, 2.937], [1.376, 7.057, 5.356], [5.191, 5.128, 10.016], [4.527, 6.876, 2.209], [5.433, 4.297, 7.523], [10.672, 3.78, 8.42], [9.283, 7.84, 1.493], [9.067, 6.055, 3.793], [3.566, 5.606, 5.193], [5.752, 1.405, 0.802], [0.857, 5.086, 3.948], [3.834, 8.934, 3.43], [0.896, 0.969, 3.35], [3.822, 0.855, 3.476], [2.54, 3.09, 4.566], [3.416, 0.951, 6.218], [5.726, 7.294, 4.899], [10.095, 7.959, 7.154], [0.388, 2.927, 0.513], [3.122, 4.696, 2.622], [6.931, 7.062, 1.462], [7.387, 4.607, 5.273], [6.54, 10.198, 9.838], [8.686, 2.45, 5.375], [3.852, 10.478, 1.193], [0.381, 3.121, 5.824], [5.159, 3.575, 4.934], [9.061, 10.619, 2.641], [10.156, 8.84, 4.786], [6.013, 10.127, 4.314], [10.277, 5.406, 1.201], [2.091, 5.966, 7.659], [7.724, 8.824, 6.462], [1.6, 8.87, 8.221], [8.469, 1.977, 0.632], [9.971, 5.494, 6.24], [0.364, 7.834, 10.155], [6.165, 1.944, 3.128], [2.979, 3.548, 7.228], [7.263, 6.467, 6.972], [0.396, 0.623, 6.751], [2.619, 0.979, 9.625], [6.399, 9.621, 1.708], [6.278, 1.575, 5.882], [7.639, 4.376, 0.468], [9.014, 9.932, 10.227], [8.177, 0.589, 7.424], [4.212, 9.182, 9.154], [4.828, 6.839, 7.601], [3.255, 8.565, 6.443], [5.579, 9.827, 6.942], [7.939, 8.282, 3.776], [6.975, 7.624, 9.275], [3.232, 6.72, 9.81], [5.258, 3.952, 1.687], [10.016, 1.375, 9.208]], "Ti": [[6.812, 2.987, 1.488], [6.354, 8.006, 7.604], [6.995, 2.907, 4.663], [7.011, 10.501, 6.099], [0.379, 7.276, 1.062], [5.376, 0.33, 2.343], [2.096, 2.362, 10.677], [9.473, 8.949, 3.113], [3.226, 7.956, 8.356]], "Y": [[0.426, 10.183, 9.539], [7.025, 5.172, 8.941], [2.661, 6.91, 3.55], [10.707, 6.266, 8.337]], "Zr": [[2.218, 10.322, 2.52], [8.897, 7.282, 5.634], [7.545, 8.724, 0.177], [9.61, 4.233, 4.63], [4.089, 9.936, 5.278], [4.696, 2.369, 6.967], [5.912, 8.106, 3.106], [10.174, 1.368, 1.876], [4.063, 2.986, 3.244], [3.672, 4.993, 8.585], [3.982, 5.58, 0.85], [7.93, 0.921, 9.438], [1.149, 4.277, 2.153], [1.083, 8.787, 6.173], [4.576, 0.242, 9.994], [1.593, 1.416, 5.254], [9.512, 3.648, 10.069], [1.823, 4.85, 5.86], [5.549, 5.532, 5.794], [8.365, 5.745, 1.912], [9.848, 2.166, 7.26]]}}, "run_times": ["melt and quench on the learned potential PET-MAD-S 1.6 (with VASP's single points, to correct its pressure), 6 runs (98 to 100 atoms): 4,254 to 9,367 s each on 4 vCPUs (AMD EPYC, Intel Xeon).", "r²SCAN+rVV10 relaxation in VASP, 6 runs (98 to 100 atoms): 453 to 1,515 s each on 16 vCPUs (AMD EPYC, Intel Xeon).", "r²SCAN response to a field in VASP, 4 runs (100 atoms): 1,196 to 1,930 s each on 16 vCPUs (AMD EPYC, Intel Xeon).", "r²SCAN+rVV10 force constants in VASP, 4 runs (100 atoms): 714 to 1,115 s each on 16 vCPUs (AMD EPYC).", "r²SCAN+rVV10 elastic constants in VASP, 6 runs (98 to 100 atoms): 1,042 to 1,520 s each on 16 vCPUs (AMD EPYC, Intel Xeon).", "HSE06 levels in VASP, 4 runs (100 atoms): 287 to 367 s each on 16 vCPUs (AMD EPYC).", "r²SCAN optical spectrum in VASP, 4 runs (100 atoms): 809 to 1,077 s each on 16 vCPUs (AMD EPYC, Intel Xeon)."]}